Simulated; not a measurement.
{"material": "amorphous SiO₂/largely crystalline HfO₂ with an oxide layer of 75% Mo and 25% Te", "family": "dipole layers between amorphous silica and largely crystalline hafnia", "design": {"dopant": "Te", "codopant": "Mo", "share": 75}, "added_cations_1e14_per_cm2": {"Mo": 5.44, "Te": 1.81}, "method": "Learned potentials made this structure. NEP89 quenched the two films, and PET-MAD relaxed them, and then, with every mass set to 25 u, melted the middle of the stack at 5000 K, held it at 3200 K for 4.5 ps, cooled it to 1400 K in 9 ps and then to 100 K, and relaxed it. r²SCAN at 500 eV (PAW, Γ point, dipole correction) then relaxed it for up to 12 steps, towards 0.12 eV/Å. Atoms tagged 0 stayed where the potentials put them, and those tagged 2 moved as one body. The undoped stacks' and crystalline oxides' values were calculated beforehand in the DFT code, with the same PAW files. A threshold shift is the vacuum step of a blank, which is the same stack with a layer of HfO₂, less this stack's.", "check_against_measurements": "This method missed its check: for six elements, differences between mean shifts were 0.32 V off, where 0.25 was allowed and predicting no change gives 0.44. That supports a large change's direction, and not its size. The other quantities are unchecked. No measured shift was compared for Mo. No measured shift was compared for Te.", "limits": "There is no silicon channel, gate metal or fixed charge, and the layer was put at the interface by hand. The potentials have no explicit long-range electrostatics. PET-MAD's energies favour large dipoles more than r²SCAN's do, so it probably exaggerates differences between layers. The slab's free faces can set its gap. The melt's height is fixed by an assumed volume for each oxide, which the added thickness mostly repeats.", "note": "This is one small glass. Its step scatters from glass to glass by 0.6 to 1.2 V, depending on the layer, so only the mean of many is a prediction. A state's shares are as the DFT code divides it among the atoms, and another division would give other shares.", "zero_of_the_shifts": "The blank only adds HfO₂ to HfO₂, which should shift nothing, yet its vacuum step lies 0.26 ± 0.05 V from that of the stack with no layer, for an unknown cause. So the zero of these shifts is unsure by about that much, and those from the blank were mostly more negative than the measured ones.", "threshold_shift_of_all_cells_V": {"mean": -0.479, "standard_error": 0.072, "cells": 123, "mean_from_the_stack_with_no_layer": -0.195}, "r2SCAN": {"vacuum_step_hafnia_less_silica_eV": -0.097, "slab_gap_eV": 1.975, "highest_filled_state_shares": {"Si": 0.0, "O": 0.82, "Hf": 0.04, "Te": 0.14, "Mo": 0.01}, "lowest_empty_state_shares": {"Si": 0.01, "O": 0.4, "Hf": 0.02, "Te": 0.01, "Mo": 0.57}, "threshold_shift_V": -1.878, "largest_force_left_eV_per_angstrom": 0.485, "dopants": {"Mo": {"effective_coordination_number": 4.3, "oxygen_bond_angstrom": 1.815, "share_of_its_oxygens_on_Si": 0.19, "share_of_its_oxygens_on_Hf": 0.52}, "Te": {"effective_coordination_number": 3.53, "oxygen_bond_angstrom": 1.945, "share_of_its_oxygens_on_Si": 0.0, "share_of_its_oxygens_on_Hf": 0.88}}, "Si_O_Si_bridges": 45, "oxygens_on_one_Si": 6, "O_O_bonds": 0}, "structure_from_the_learned_potentials": {"cell_angstrom": [10.5, 10.5, 31.0], "elements": "Si Si O O O Si O Si Si O O Si O O Si O O O O O O Si O O Si Si Si Si O O O Si O O O O Si O Si O O O O O Si O O O Si O O Si O Si O O Si O O O Si O Si O O O O O Si O Si O O O O Hf O Hf O Hf O O Hf O Hf Hf O O Hf O O O Hf O Hf O Hf O O O Hf O Hf O Hf Hf O Hf O O O O O O O O O O O O Hf O O O O Hf Hf O O Hf O O O Hf Hf Hf O Hf O O Hf O O O O Te O O O Te O O O O Mo O O O O Mo O O O Mo O O O O O Mo O Mo O Mo", "tags": "011011000100011110110110101111011001110111111100100100111010000011000100212111112222122221121212211111221112212111212121221212121222212221112211111111111111111111111111111111", "positions_angstrom": [[5.265, 9.789, 6.455], [7.516, 5.757, 9.559], [2.796, 7.207, 12.203], [4.364, 3.748, 6.86], [8.671, 5.36, 10.616], [1.744, 5.974, 12.283], [2.082, 4.79, 7.511], [4.171, 7.804, 8.469], [0.012, 1.104, 7.182], [3.985, 9.841, 12.054], [4.382, 6.175, 8.188], [0.307, 8.926, 6.191], [2.952, 1.602, 7.665], [8.293, 1.818, 12.269], [8.581, 8.697, 11.603], [2.417, 9.945, 17.641], [7.232, 5.362, 13.264], [5.263, 8.869, 7.833], [10.22, 3.428, 11.383], [8.354, 6.852, 15.174], [6.665, 4.502, 8.981], [3.074, 8.625, 11.4], [1.746, 2.914, 9.408], [0.81, 10.486, 6.294], [7.024, 0.8, 12.087], [8.231, 9.89, 6.428], [0.67, 9.982, 12.591], [7.301, 6.87, 13.907], [2.348, 4.466, 12.219], [1.23, 9.889, 14.12], [0.596, 0.721, 8.68], [6.29, 5.044, 11.997], [10.145, 3.024, 13.888], [3.448, 6.298, 5.82], [4.139, 8.991, 5.529], [7.618, 9.973, 11.413], [4.107, 0.845, 11.382], [6.504, 3.576, 11.255], [2.056, 1.378, 8.998], [1.609, 9.338, 11.429], [9.054, 8.208, 10.105], [9.834, 9.114, 12.52], [6.401, 6.19, 10.768], [4.811, 4.804, 12.659], [10.156, 4.79, 10.54], [3.695, 2.214, 12.206], [1.498, 8.148, 5.4], [10.365, 4.466, 8.987], [9.833, 2.289, 12.439], [6.758, 9.815, 5.769], [2.825, 8.132, 7.61], [5.675, 3.56, 9.82], [8.307, 6.558, 8.28], [2.994, 7.885, 6.003], [3.796, 8.166, 10.011], [3.082, 0.744, 10.1], [3.774, 3.821, 11.867], [8.932, 0.849, 6.819], [0.35, 1.041, 12.267], [9.318, 9.075, 5.502], [3.603, 5.219, 7.08], [0.397, 2.699, 7.072], [4.455, 2.186, 7.467], [5.073, 0.924, 6.63], [4.182, 4.042, 10.297], [0.649, 5.967, 11.089], [5.297, 2.321, 8.866], [10.45, 8.149, 7.609], [1.056, 3.74, 8.181], [0.565, 8.055, 16.278], [9.045, 8.014, 8.439], [8.076, 9.159, 7.861], [2.049, 5.662, 25.54], [8.781, 8.216, 17.916], [9.044, 5.662, 25.537], [9.048, 8.361, 20.139], [7.286, 1.921, 19.744], [3.828, 5.797, 21.448], [6.359, 6.738, 17.154], [7.342, 0.562, 21.345], [9.037, 2.853, 25.596], [2.043, 0.412, 25.546], [0.295, 1.704, 25.174], [0.299, 0.45, 23.591], [4.675, 7.32, 16.092], [9.051, 9.541, 24.077], [9.049, 0.413, 25.548], [0.294, 3.176, 23.788], [3.796, 6.952, 25.173], [3.561, 9.352, 20.228], [7.272, 7.141, 19.898], [5.546, 8.102, 25.6], [7.322, 5.851, 21.465], [5.542, 0.411, 25.533], [3.884, 3.61, 16.773], [7.304, 0.445, 23.59], [2.047, 4.289, 24.069], [9.08, 4.496, 21.864], [9.627, 2.444, 18.274], [4.885, 8.872, 17.502], [5.596, 3.097, 20.137], [5.52, 9.698, 21.917], [9.042, 4.287, 24.071], [7.282, 5.698, 23.591], [0.236, 5.801, 21.417], [3.881, 0.49, 21.472], [0.23, 0.262, 16.607], [5.539, 4.292, 24.073], [2.049, 2.854, 25.597], [2.079, 7.058, 21.428], [2.046, 8.104, 25.599], [5.353, 3.078, 15.296], [2.076, 10.351, 22.089], [5.65, 1.669, 21.633], [7.301, 8.422, 23.788], [9.007, 9.704, 21.894], [5.542, 5.66, 25.551], [7.18, 9.6, 19.976], [3.784, 0.443, 23.585], [1.128, 1.84, 20.377], [5.547, 9.533, 24.07], [5.539, 2.852, 25.597], [2.015, 4.544, 21.929], [3.797, 8.418, 23.78], [0.071, 4.738, 16.126], [3.791, 1.702, 25.167], [8.925, 3.187, 20.111], [3.793, 3.166, 23.772], [5.446, 4.454, 21.808], [7.296, 6.951, 25.175], [0.299, 8.422, 23.778], [0.301, 5.699, 23.586], [7.289, 3.172, 23.778], [0.228, 0.373, 21.429], [0.299, 6.956, 25.169], [2.048, 9.54, 24.071], [3.8, 5.695, 23.589], [5.572, 8.309, 20.335], [9.099, 1.767, 21.51], [0.045, 6.891, 19.726], [7.292, 1.706, 25.169], [9.051, 8.102, 25.6], [6.396, 0.718, 13.609], [3.418, 4.602, 19.845], [8.692, 5.393, 17.78], [2.091, 8.035, 19.756], [9.034, 7.022, 21.737], [6.053, 0.467, 16.525], [0.655, 9.117, 20.488], [9.176, 0.72, 17.733], [2.255, 3.154, 18.1], [7.28, 4.382, 20.043], [5.711, 1.064, 11.148], [9.623, 10.455, 19.376], [6.39, 1.634, 15.246], [5.859, 7.342, 14.487], [7.984, 2.133, 15.523], [0.973, 5.898, 13.738], [7.796, 7.726, 12.627], [0.765, 4.281, 14.693], [0.368, 4.261, 19.953], [3.087, 8.587, 15.565], [3.506, 2.348, 20.645], [2.038, 3.366, 19.852], [5.579, 6.996, 21.839], [5.136, 3.387, 18.187], [4.098, 6.988, 19.77], [3.696, 1.391, 16.449], [2.276, 3.551, 15.125], [8.125, 6.804, 17.066], [3.87, 5.581, 16.386], [1.47, 9.412, 15.944], [4.682, 0.782, 19.045], [4.162, 0.071, 17.569]]}, "structure_after_r2SCAN": {"cell_angstrom": [10.5, 10.5, 31.0], "elements": "Si Si O O O Si O Si Si O O Si O O Si O O O O O O Si O O Si Si Si Si O O O Si O O O O Si O Si O O O O O Si O O O Si O O Si O Si O O Si O O O Si O Si O O O O O Si O Si O O O O Hf O Hf O Hf O O Hf O Hf Hf O O Hf O O O Hf O Hf O Hf O O O Hf O Hf O Hf Hf O Hf O O O O O O O O O O O O Hf O O O O Hf Hf O O Hf O O O Hf Hf Hf O Hf O O Hf O O O O Te O O O Te O O O O Mo O O O O Mo O O O Mo O O O O O Mo O Mo O Mo", "tags": "011011000100011110110110101111011001110111111100100100111010000011000100212111112222122221121212211111221112212111212121221212121222212221112211111111111111111111111111111111", "positions_angstrom": [[5.265, 9.789, 6.455], [7.507, 5.76, 9.553], [2.746, 7.217, 12.206], [4.364, 3.748, 6.86], [8.667, 5.377, 10.589], [1.731, 5.948, 12.254], [2.082, 4.79, 7.511], [4.171, 7.804, 8.469], [0.012, 1.104, 7.182], [3.927, 9.824, 12.023], [4.382, 6.175, 8.188], [0.307, 8.926, 6.191], [2.952, 1.602, 7.665], [8.386, 1.652, 12.112], [8.681, 8.642, 11.61], [2.784, 9.894, 17.187], [7.326, 5.176, 13.168], [5.263, 8.869, 7.833], [10.182, 3.491, 11.408], [8.552, 6.491, 15.09], [6.665, 4.502, 8.981], [3.074, 8.588, 11.344], [1.745, 2.913, 9.403], [0.81, 10.486, 6.294], [7.046, 0.699, 12.102], [8.231, 9.89, 6.428], [0.794, 10.026, 12.282], [7.571, 6.659, 13.813], [2.345, 4.45, 12.105], [1.613, 9.931, 13.682], [0.596, 0.721, 8.68], [6.293, 5.002, 11.963], [10.256, 2.761, 13.837], [3.448, 6.298, 5.82], [4.139, 8.991, 5.529], [7.516, 9.753, 11.573], [4.137, 0.818, 11.351], [6.474, 3.527, 11.228], [2.056, 1.378, 8.998], [1.607, 9.258, 11.098], [9.112, 8.246, 10.076], [9.905, 9.268, 12.441], [6.403, 6.184, 10.762], [4.796, 4.843, 12.591], [10.149, 4.822, 10.531], [3.742, 2.213, 12.129], [1.498, 8.148, 5.4], [10.365, 4.466, 8.987], [9.892, 2.21, 12.321], [6.758, 9.815, 5.769], [2.825, 8.132, 7.61], [5.666, 3.564, 9.8], [8.307, 6.558, 8.28], [2.994, 7.885, 6.003], [3.874, 8.108, 10.016], [3.115, 0.745, 10.062], [3.789, 3.82, 11.814], [8.932, 0.849, 6.819], [0.493, 1.076, 11.918], [9.318, 9.075, 5.502], [3.603, 5.219, 7.08], [0.397, 2.699, 7.072], [4.455, 2.186, 7.467], [5.073, 0.924, 6.63], [4.179, 4.068, 10.24], [0.645, 6.0, 11.054], [5.297, 2.321, 8.866], [10.45, 8.149, 7.609], [1.056, 3.74, 8.181], [1.01, 7.982, 15.721], [9.045, 8.014, 8.439], [8.076, 9.159, 7.861], [2.399, 5.412, 24.813], [9.156, 7.964, 17.312], [9.395, 5.412, 24.809], [9.44, 8.17, 19.422], [7.639, 1.628, 19.004], [4.224, 5.524, 20.662], [6.477, 6.221, 16.745], [7.698, 0.321, 20.63], [9.388, 2.603, 24.869], [2.394, 0.162, 24.819], [0.646, 1.454, 24.447], [0.65, 0.2, 22.863], [4.945, 7.17, 15.814], [9.401, 9.291, 23.349], [9.4, 0.164, 24.821], [0.645, 2.927, 23.061], [4.147, 6.702, 24.445], [3.894, 9.061, 19.567], [7.639, 6.8, 18.998], [5.896, 7.852, 24.872], [7.637, 5.589, 20.747], [5.892, 0.162, 24.805], [4.081, 3.622, 16.384], [7.654, 0.195, 22.863], [2.398, 4.04, 23.342], [9.388, 4.276, 21.138], [9.952, 2.224, 17.602], [5.29, 8.638, 17.272], [5.858, 2.81, 19.423], [5.879, 9.457, 21.173], [9.392, 4.037, 23.343], [7.633, 5.448, 22.863], [0.555, 5.569, 20.693], [4.235, 0.221, 20.798], [0.602, 0.148, 16.118], [5.89, 4.042, 23.346], [2.399, 2.604, 24.87], [2.438, 6.798, 20.69], [2.397, 7.854, 24.871], [5.284, 3.15, 14.771], [2.409, 10.09, 21.36], [6.03, 1.449, 20.947], [7.651, 8.173, 23.06], [9.374, 9.473, 21.189], [5.892, 5.41, 24.824], [7.556, 9.28, 19.304], [4.135, 0.193, 22.858], [1.453, 1.588, 19.646], [5.897, 9.284, 23.342], [5.889, 2.602, 24.87], [2.412, 4.281, 21.096], [4.148, 8.169, 23.052], [0.428, 4.434, 16.081], [4.142, 1.453, 24.439], [9.211, 2.966, 19.386], [4.144, 2.916, 23.044], [5.789, 4.214, 21.144], [7.646, 6.702, 24.447], [0.65, 8.173, 23.05], [0.651, 5.45, 22.858], [7.639, 2.922, 23.05], [0.564, 0.13, 20.728], [0.65, 6.706, 24.441], [2.398, 9.29, 23.344], [4.151, 5.446, 22.861], [5.863, 8.113, 19.524], [9.452, 1.549, 20.793], [0.451, 6.657, 19.019], [7.642, 1.456, 24.441], [9.402, 7.852, 24.873], [6.459, 0.786, 13.616], [4.06, 4.192, 19.061], [9.016, 5.015, 17.528], [2.411, 7.774, 19.027], [9.333, 6.787, 20.964], [6.374, 0.236, 16.334], [0.997, 8.896, 19.723], [9.444, 0.527, 17.095], [2.543, 2.898, 17.579], [7.509, 4.084, 19.388], [5.749, 0.962, 11.128], [9.899, 10.271, 18.728], [6.309, 1.737, 15.243], [6.14, 7.282, 14.243], [7.855, 2.381, 15.442], [0.968, 5.754, 13.693], [8.225, 7.457, 12.573], [0.92, 4.065, 14.549], [0.685, 4.005, 19.311], [3.562, 8.656, 15.184], [3.758, 2.11, 20.216], [2.373, 3.112, 19.354], [5.95, 6.765, 21.012], [5.685, 2.921, 17.319], [4.411, 6.696, 19.003], [4.18, 1.157, 15.899], [2.489, 3.368, 14.783], [8.258, 6.428, 16.995], [3.902, 5.546, 16.023], [1.879, 9.377, 15.469], [4.999, 0.687, 18.63], [4.57, -0.112, 17.14]]}, "run_times": ["melt and quench of 2 cells with the learned potential PET-MAD, 64 runs (174 atoms): 2,649 to 7,517 s each on 4 vCPUs (AMD EPYC, Intel Xeon).", "r²SCAN relaxation, 128 runs (174 atoms): 119 to 996 s each on 16 vCPUs (AMD EPYC, Intel Xeon).", "HSE06 single point, 4 runs (174 atoms): 611 to 1,104 s each on 16 vCPUs (AMD EPYC, Intel Xeon)."]}